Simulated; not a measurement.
{"formula": "CrTiO4", "space_group": "C2/m", "property": "magnetic ordering temperature, exchange couplings and magnons", "method": {"name": "r²SCAN+U (U = 1 eV on Cr and 1.4 eV on Ti) fit to collinear orders' energies, with a classical Monte Carlo", "program": "The DFT code and UppASD 6.0.2", "known_error": "On oxides and fluorides with a U it was mostly too low, and came within a quarter of the measured ordering temperature for 7 of 9 in our first test but only 1 of 11 in a second, where it gave 0.1 to 2 times the measured one, and it was far too high for a ferromagnetic iodide."}, "notes": ["The couplings are from the energies of collinear orders, with the relaxed crystal held. 20 runs were made, in cells of up to 24 atoms. The k-meshes have 64 to 128 points.", "The Curie–Weiss temperature is much rougher than an ordering temperature, and can have the wrong sign where couplings compete.", "A coupling's neighbours are the number of such pairs that an atom of its first site has, on average.", "With the same couplings, quantum spins S would have mean-field and Curie–Weiss temperatures (S + 1)/S times as large as these classical ones.", "With a U the couplings and magnons may still be too strong. Classical spins order too low, which can hide that in the temperature.", "The remaining notes are on the crystal's structure and ground state.", "r²SCAN+U can choose the wrong magnetic order, or give one to a crystal that really has none."], "structure": {"cell": {"a": 12.256, "b": 3.677, "c": 6.397, "beta": 107.14}, "sites": [["Cr", "4i", 0.1987, 0, 0.2948], ["Ti", "4i", 0.0983, 0, 0.7097], ["O", "4i", 0.0584, 0, 0.3723], ["O", "4i", 0.1348, 0, 0.0194], ["O", "4i", 0.2626, 0, 0.6417], ["O", "4i", 0.3566, 0, 0.2764]], "relaxed_in": "r²SCAN+U (U = 1 eV on Cr and 1.4 eV on Ti)", "starting_structure": "a calculated one from the Alexandria database"}, "values": {"curie_temperature_K": 88, "mean_field_temperature_K": 172, "curie_weiss_temperature_K": 172, "model_keeps_the_order": true, "magnon_bandwidth_meV": 66, "spin_wave_stiffness_meV_Å2": 58, "exchange_stiffness_pJ_per_m": 0.68, "mean_spins_with_what_they_induce_μB": {"Cr": 2.0}, "chief_couplings": [{"pair": "Cr–Cr", "distance_Å": 3.15, "neighbours": 2, "J_meV": 1.2}, {"pair": "Cr–Cr", "distance_Å": 3.68, "neighbours": 2, "J_meV": 8.6}, {"pair": "Cr–Cr", "distance_Å": 4.69, "neighbours": 2, "J_meV": 11.2}, {"pair": "Cr–Cr", "distance_Å": 5.21, "neighbours": 1, "J_meV": 0.41}, {"pair": "Cr–Cr", "distance_Å": 6.18, "neighbours": 1, "J_meV": -0.23}, {"pair": "Cr–Cr", "distance_Å": 6.38, "neighbours": 2, "J_meV": 0.07}, {"pair": "Cr–Cr", "distance_Å": 6.4, "neighbours": 2, "J_meV": 0.33}, {"pair": "Cr–Cr", "distance_Å": 6.4, "neighbours": 4, "J_meV": 0.17}, {"pair": "Cr–Cr", "distance_Å": 7.38, "neighbours": 4, "J_meV": 0.21}]}, "ground_state": {"method": "r²SCAN+U", "program": "dft", "energy_above_hull_meV_per_atom": 85, "magnetic_order": "ferromagnetic"}, "notes_on_the_results": {"notes": ["They are fitted to E = −Σ J e·e over pairs of unit vectors, so a positive J favours parallel spins. There are 10 couplings, out to 7.4 Å, which take in those of longer bonds. Of the couplings, 1 is too small to tell from none, and taken as none. The fit has no separate term for 4 bonds within that reach, the shortest at 6.08 Å, so their couplings are either missing or taken in by others. The fit misses the energies by 0.05 meV per spin, where those energies span 31 meV per spin.", "All of one atom's couplings add up to: Cr +44.5 meV.", "In the model this order is stable against every small turn, so no spiral, canting or other order lies lower.", "The magnons are from linear spin-wave theory without anisotropy. Their stiffness is the geometric mean of three principal values that run from 17 to 170 meV Å².", "The remaining notes are on the crystal's structure and ground state.", "Another structure of this formula, one from Alexandria in space group P2_1/c, lies 35 meV per atom below the crystal.", "In our tests on oxides of tetravalent or pentavalent Cr, so narrow a gap in r²SCAN with a U was typically a quarter of HSE06's. So it may be several times too narrow, though the only one that we could set against measurement was too wide."]}, "run_times": {"this_property": ["r²SCAN+U single point, 2 runs (12 atoms, 128 k-points, spin-polarised): 13 to 22 s each on 4 vCPUs (AMD EPYC).", "r²SCAN+U single point, 18 runs (24 atoms, spin-polarised): from 10 s (64 k-points) to 41 s (80 k-points) on 16 vCPUs, summing to 6.8 min.", "UppASD, classical Heisenberg Monte Carlo temperature scan with the model's ground state and spin waves (2 spins and 20 couplings per cell, supercells of some thousands of spins): 22 s on 16 vCPUs (AMD EPYC).", "Together these used 2.0 vCPU-hours."]}}